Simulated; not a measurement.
{"formula": "Ba2AuP3", "space_group": "P2_1/c", "property": "spin–orbit splittings at the band edges", "method": {"name": "r²SCAN with spin–orbit coupling", "program": "dft", "known_error": "In our tests on 11 semiconductors with no atom heavier than tellurium, r²SCAN's split-off energies were typically 5% under the measured ones (in Carrier and Wei, arXiv:cond-mat/0403409), while its gaps are usually too narrow, and its spin splittings have had only one test against measurement (Sakano et al., arXiv:1205.3005)."}, "notes": ["The bands, and so the gap, were made self-consistent with spin–orbit coupling, with no atom moved.", "The crystal has an inversion, which with time reversal keeps every level twofold, so no band's spins are split.", "Coordinates of k are in the reciprocal axes of the conventional cell."], "caution": "The crystal's structure or ground state is in some doubt; see the notes after the results.", "values": {"r²SCAN_gap_without_the_coupling_eV": 0.53, "r²SCAN_gap_with_the_coupling_eV": 0.54, "valence_top_at": "Γ", "conduction_bottom_at": "near k = (0.5, 0.46, 0)", "valence_spin_splitting_meV": 0, "valence_spin_splitting_coefficient_α_eV_Å": 0, "conduction_spin_splitting_meV": 0, "conduction_spin_splitting_coefficient_α_eV_Å": 0}, "structure": {"cell": {"a": 6.516, "b": 7.207, "c": 13.066, "beta": 91.95}, "sites": [["Ba", "4e", 0.1238, 0.2342, 0.1706], ["Ba", "4e", 0.3363, 0.7416, 0.0598], ["Au", "4e", 0.3712, 0.5859, 0.3139], ["P", "4e", 0.1791, 0.1238, 0.9216], ["P", "4e", 0.1664, 0.073, 0.3982], ["P", "4e", 0.409, 0.5791, 0.8106]], "relaxed_in": "r²SCAN+rVV10", "starting_structure": "a guess, made by putting other elements into another crystal's structure, and relaxing or resizing it with learned potentials"}, "ground_state": {"method": "r²SCAN+rVV10", "program": "dft", "energy_above_hull_meV_per_atom": 0, "magnetic_order": "none"}, "notes_on_the_results": {"notes": ["Without the coupling, neither edge is a threefold level that lies clear of the other bands, so no split-off energy is given.", "The remaining notes are on the crystal's structure and ground state.", "At its size, the gap in r²SCAN+rVV10 is typically 20 to 40% too narrow, by our tests, and can be under half the real one."]}, "run_times": {"this_property": ["r²SCAN single point (24 atoms, 18 k-points): 21 s on 4 vCPUs (AMD EPYC).", "r²SCAN single point (24 atoms, 64 k-points): 15 s on 16 vCPUs (AMD EPYC).", "r²SCAN single point with band energies, 4 runs (24 atoms, 48 k-points): from 14 s (bands at 10 k-points) to 32 s (bands at 93 k-points) on 16 vCPUs, summing to 86 s.", "r²SCAN+SOC single point with band energies (24 atoms, 24 k-points, with a search for the band edges over many further k-points): 63 s on 16 vCPUs (AMD EPYC).", "Together these used 45 vCPU-minutes."]}}